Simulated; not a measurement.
{"formula": "SrCa3Pt8", "space_group": "R3m", "property": "relaxed structure and formation energy", "method": {"name": "r²SCAN", "program": "our DFT code", "known_error": "On alloys and other crystals with few anions or none in our tests, it missed measured formation enthalpies by 0.05 eV per atom and volumes by 1.5% on average. Its competing phases and elements may have used any of our builds. Put on one zero, their energies agreed within 0.13 meV per atom in nine of ten, but about one magnetic run in fifty ended in another state."}, "notes": ["A learned potential took the relaxation's first steps, and DFT finished it. No distortion of lower symmetry was looked for, except any that an order of spins or orbitals brings, so the crystal may be unstable against one.", "The values with spin–orbit coupling rest on a further run, with no atom moved. All the others leave it out. In our tests on six compounds, our DFT code and VASP differed by 0.01 eV per atom on average in the coupling's effect on the formation energy.", "The hull is built from a list of measured and predicted phases of these elements, in the same method. Most of those were relaxed by a learned potential and then loosely by DFT, which in a few left the potential's cell as it was.", "In our tests the cohesive energies of 22 transition metals missed by 0.4 eV per atom on average, and a compound carries its elements' errors in proportion.", "The states at the Fermi level are averaged over about 0.1 eV.", "A label such as Ca1 counts that element's sites, in the structure's order.", "The formation energy is relative to fcc Sr (ferromagnetic in r²SCAN, unlike the real metal; the moments lower that metal by about 8 meV per Sr atom), fcc Ca and fcc Pt.", "Our list of phases has no other structure of this formula, so none was compared."], "values": {"formation_energy_eV_per_atom": -1.001, "energy_above_hull_meV_per_atom": 4, "cohesive_energy_eV_per_atom": 5.46, "band_gap_eV": 0.0, "states_at_fermi_level_per_eV_per_atom": 0.65, "unenhanced_sommerfeld_coefficient_mJ_per_K2_per_mol_of_atoms": 1.53, "density_g_per_cm3": 12.89, "volume_Å3_per_atom": 18.99, "magnetic_order": "none", "formation_energy_with_spin_orbit_eV_per_atom": -0.975, "band_gap_with_spin_orbit_eV": 0.0, "states_at_fermi_level_with_spin_orbit_per_eV_per_atom": 0.66, "dimensions_of_bonding": 3, "is_polar": true, "nearest_neighbours_Å": {"Pt–Pt": 2.7, "Ca–Pt": 3.14, "Sr–Pt": 3.19}, "neighbours": {"Sr": "12 Pt (3 at 3.19, 6 at 3.21 and 3 at 3.22 Å) and 4 Ca (3 at 3.34 and 1 at 3.35 Å)", "Ca1": "12 Pt (3 at 3.14 and 9 at 3.19 Å), 3 Ca at 3.32 Å and 1 Sr at 3.35 Å", "Ca2": "12 Pt (3 at 3.15, 6 at 3.18 and 3 at 3.19 Å) and 4 Ca (1 at 3.31 and 3 at 3.32 Å)", "Ca3": "12 Pt (9 at 3.19 and 3 at 3.25 Å), 1 Ca at 3.31 Å and 3 Sr at 3.34 Å", "Pt1": "6 Pt (3 at 2.74 and 3 at 2.75 Å), 3 Sr at 3.19 Å and 3 Ca at 3.19 Å [icosahedron]", "Pt2": "6 Pt at 2.70 Å and 6 Ca at 3.19 Å [icosahedron]", "Pt3": "6 Pt at 2.70 to 2.75 Å, 4 Ca (1 at 3.15, 2 at 3.19 and 1 at 3.25 Å) and 2 Sr at 3.21 Å [icosahedron]", "Pt4": "6 Pt at 2.70 to 2.74 Å, 5 Ca (1 at 3.14, 2 at 3.18 and 2 at 3.19 Å) and 1 Sr at 3.22 Å [icosahedron]"}, "lowest_mixture_of_other_formulas": [{"formula": "CaPt2", "space_group": "Fd-3m", "share_of_atoms": 0.75, "formation_energy_eV_per_atom": -1.024, "structure_is_from": "the Materials Project"}, {"formula": "SrPt2", "space_group": "Fd-3m", "share_of_atoms": 0.25, "formation_energy_eV_per_atom": -0.946, "structure_is_from": "the Materials Project"}], "energy_above_that_mixture_meV_per_atom": 4}, "structure": {"cell": {"a": 5.441, "c": 26.665}, "sites": [["Sr", "3a", 0, 0, 0], ["Ca", "3a", 0, 0, 0.1258], ["Ca", "3a", 0, 0, 0.4996], ["Ca", "3a", 0, 0, 0.6238], ["Pt", "3a", 0, 0, 0.3122], ["Pt", "3a", 0, 0, 0.8125], ["Pt", "9b", 0.1661, 0.8339, 0.3969], ["Pt", "9b", 0.1675, 0.8325, 0.8946]], "relaxed_in": "r²SCAN", "before_relaxation": {"source": "a calculated one from the Alexandria database", "space_group": "R3m", "cell": {"a": 5.493, "c": 26.765}, "sites": [["Sr", "3a", 0, 0, 0], ["Ca", "3a", 0, 0, 0.1256], ["Ca", "3a", 0, 0, 0.4996], ["Ca", "3a", 0, 0, 0.6234], ["Pt", "3a", 0, 0, 0.3121], ["Pt", "3a", 0, 0, 0.8124], ["Pt", "9b", 0.1661, 0.8339, 0.3968], ["Pt", "9b", 0.1675, 0.8325, 0.8945]]}}, "notes_on_the_results": {"notes": ["The relaxed crystal is itself among the listed phases, one from Alexandria.", "No lower state came from starting with parallel or opposed spins."]}, "run_times": {"relaxation_and_ground_state": ["The learned potential PET-MAD, first guess at the structure, which DFT may not use (12 atoms): 13 s on 4 vCPUs (AMD EPYC).", "Our DFT code, r²SCAN single point, 11 runs (12 atoms): from 15 s (196 k-points, light settings) to 33 s (500 k-points) on 4 vCPUs (AMD EPYC), summing to 4.9 min.", "Our DFT code, r²SCAN single point, 2 runs (12 atoms, 196 k-points, spin-polarised, light settings): 16 to 17 s each on 16 vCPUs (AMD EPYC).", "Our DFT code, r²SCAN relaxation (12 atoms, 196 k-points, 4 steps): 10 s on 16 vCPUs (AMD EPYC).", "Our DFT code, r²SCAN single point with band energies (12 atoms, 196 k-points, bands at 98 k-points): 16 s on 16 vCPUs (AMD EPYC).", "Our DFT code, r²SCAN single point with density of states (12 atoms, 108 k-points, 864-point k-mesh for the density of states): 16 s on 16 vCPUs (AMD EPYC).", "Our DFT code, r²SCAN+SOC single point with density of states (12 atoms, 108 k-points, 864-point k-mesh for the density of states): 48 s on 16 vCPUs (AMD EPYC).", "Together these used 53 vCPU-minutes."]}}